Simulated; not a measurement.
{"formula": "Mg2Sn2As3P", "space_group": "C2", "property": "point defect", "of": {"defect": "Sb on Sn's site"}, "method": {"name": "DD-RSH-CAM supercell at one k-point, with the atoms held where r²SCAN+rVV10 left them after a search in PBEsol, and corrected for its size", "program": "VASP 6.6.1, with our DFT code for the band gap and the permittivities, and pydefect 0.10.1 for the correction", "known_error": "Seventeen donors' levels were 0.19 eV from measured ones on average, but the six deeper than 0.1 eV were 0.4 off and the worst 1.7."}, "notes": ["Charges from +1 to −1 were calculated, in a supercell of 48 atoms whose images lie 11.2 Å apart. There, at one mean-value k-point, away from Γ, VASP relaxed nine defect structures with PBEsol, and then, with r²SCAN+rVV10, the best at each charge that the defect held. A relaxation stops, often at its first step in the second functional, once it is predicted to gain under 4 meV more in the first or 8 meV in the second, and that gain is counted. One that runs out of steps may have up to 50 meV left. The size correction (after Kumagai and Oba) uses a static permittivity of 11.3 to 12.2 by axis.", "Only the nearest neighbours are listed, so longer bonds may be left out.", "The remaining notes are on the crystal's structure and ground state.", "The gap in r²SCAN+rVV10 is typically 20 to 30% too narrow, by our tests."], "structure": {"cell": {"a": 13.186, "b": 6.044, "c": 6.004, "beta": 116.86}, "sites": [["Mg", "4c", 0.121, 0, 0.8629], ["Sn", "4c", 0.1242, 0.5105, 0.3777], ["As", "2a", 0, 0.2578, 0], ["As", "4c", 0.2502, 0.2579, 0.7533], ["P", "2b", 0, 0.7493, 0.5]], "relaxed_in": "r²SCAN+rVV10", "starting_structure": "a calculated one from the Open Quantum Materials Database"}, "values": {"host_band_gap_eV": 1.64, "stable_charges": [1, 0], "transition_levels": [{"charges": "+1/0", "above_valence_band_eV": 1.49, "below_conduction_band_eV": 0.16}]}, "ground_state": {"method": "r²SCAN+rVV10", "program": "our DFT code", "energy_above_hull_meV_per_atom": 2, "magnetic_order": "none"}, "notes_on_the_results": {"notes": ["VASP then ran DD-RSH-CAM on three of the defect's structures and on the perfect cell, with the atoms held. Those are the states that were stable in r²SCAN or might become so, and the hybrid hasn't tested any other charge. The valence-band top is the perfect cell's highest level, moved by r²SCAN's step from its k-point to the true top, and the gap of 1.6 eV is DD-RSH-CAM's by our DFT code. These values leave out spin–orbit coupling, which narrows the ground state's gap by 0.05 eV. DD-RSH-CAM's share of exact exchange falls from 100% at short range to 11% at long range, which is the inverse of the crystal's electronic permittivity, and is half way between at 0.4 Å.", "As the Fermi level rises through the gap, the defect's charge goes from +1 to 0. (+1/0) lies 1.49 eV above the valence-band top and 0.16 eV below the conduction-band bottom. No negative state was found to be stable in the gap (though the crossing (0/−1) lies only 0.19 eV inside the conduction band).", "Counting from the valence-band top, the study from r²SCAN+rVV10's energies, in HSE06's gap of 1.5 eV, has (+1/0) at 1.21 eV. That puts (+1/0) 0.28 eV below HSE06's conduction-band bottom.", "At a charge of +1, it has 1 P at 2.51 Å and 3 As at 2.61 Å, where Sn had 1 P at 2.53 Å and 3 As at 2.61 Å. At a charge of 0, with one unpaired electron and 81% of the atoms' spin on three As, one P and one Sb, it has 1 P at 2.60 Å and 3 As at 2.69 Å, where Sn had 1 P at 2.53 Å and 3 As at 2.61 Å."]}, "run_times": {"this_property": ["Our DFT code, r²SCAN DFPT permittivity and Born charges with their ground state (8 atoms, 120 k-points, 8×8×8 k-mesh for the density and further k-points of its own for the field's response): 5.4 min on 16 vCPUs (Intel Xeon).", "Our DFT code, RPA@r²SCAN dielectric matrix at one q-point with its ground state (8 atoms, 4 k-points, 890 empty bands, 150 eV screening cutoff): 21 s on 16 vCPUs (AMD EPYC).", "Our DFT code, DD-RSH-CAM single point (8 atoms, 75 k-points): 1.8 min on 16 vCPUs (AMD EPYC).", "Our DFT code, DD-RSH-CAM's screened stand-in single point with band energies (8 atoms, 75 k-points, bands at 3 k-points): 2.5 min on 16 vCPUs (AMD EPYC).", "Our DFT code, r²SCAN single point, 2 runs (8 atoms): 10 s (50 k-points) and 17 s (200 k-points) on 4 vCPUs (AMD EPYC).", "Our DFT code, r²SCAN single point with band energies, 3 runs (8 atoms): from 8 s (50 k-points, bands at 5 k-points) to 20 s (50 k-points, bands at 106 k-points) on 4 vCPUs (AMD EPYC), summing to 47 s.", "Our DFT code, HSE06 single point with band energies (8 atoms, 75 k-points, bands at 3 k-points): 2.0 min on 16 vCPUs (AMD EPYC).", "Our DFT code, r²SCAN DFPT Γ-point phonons, permittivity and Born charges with their ground state (8 atoms, 120 k-points, 8×8×8 k-mesh for the density and further k-points of its own for the field's response): 2.8 min on 16 vCPUs (AMD EPYC).", "pydefect, finite-size charge corrections, 17 runs: 2 to 4 s each on 4 vCPUs (AMD EPYC), summing to 52 s.", "Its runs, timed or not, include those on the perfect crystal, and the semilocal search for the defect's structures."]}}